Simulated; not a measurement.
{"formula": "KCu2TaSe4", "space_group": "Ama2", "property": "large polarons", "method": {"name": "r²SCAN+rVV10, by Fröhlich's model and Feynman's solution of it, from the band masses, the Born charges and the vibrations at Γ, with the response to a field in r²SCAN", "program": "dft", "known_error": "In our tests on six simple semiconductors and halides, the electrons' coupling lay within 20% of the value that follows from measurements in five (listed by Devreese, arXiv:cond-mat/0004497) and was half of it in CuCl (whose measured phonon we took from memory), and holes, edges of d or f bands and compounds of Pb, Bi or Po weren't tested."}, "notes": ["Spin–orbit coupling is left out. Where an edge is made of the levels of Ta or Se, other than s levels, it can change that carrier's mass severalfold, and the other values change with the mass.", "Masses are in electron masses, at the polar phonons' energy from each band edge, and α is the Fröhlich coupling. The model leaves out short-range forces, which can trap a carrier whatever its α.", "Here k is in the reciprocal vectors of the cell that is given.", "The remaining notes are on the crystal's structure and ground state.", "r²SCAN+rVV10 puts Cu's and Ag's filled d levels too high, so such a compound's gap is typically 0.6 to 1.1 eV too narrow, and can close."], "caution": "Some of these results are doubtful; see the notes after them.", "values": {"electron_frohlich_coupling": null, "electron_polaron_binding_meV": null, "electron_polaron_mass_m_e": null, "hole_frohlich_coupling": null, "hole_polaron_binding_meV": null, "hole_polaron_mass_m_e": null, "mean_longitudinal_polar_phonon_meV": null}, "structure": {"cell": {"a": 7.635, "b": 18.838, "c": 5.633}, "sites": [["K", "4b", 0.25, 0.1825, 0], ["Cu", "4a", 0, 0, 0.2606], ["Cu", "4b", 0.25, 0.3926, 0.243], ["Ta", "4b", 0.25, 0.3902, 0.743], ["Se", "4b", 0.25, 0.2871, 0.492], ["Se", "4b", 0.25, 0.4972, 0.4941], ["Se", "8c", 0.0084, 0.1081, 0.4924]], "relaxed_in": "r²SCAN+rVV10", "starting_structure": "a measured one from the Crystallography Open Database"}, "ground_state": {"method": "r²SCAN+rVV10", "program": "dft", "energy_above_hull_meV_per_atom": 0, "magnetic_order": "none"}, "notes_on_the_results": {"notes": ["A polar vibration is so soft that the coupling depends on small errors in the forces. The lowest polar one lies at 34 cm⁻¹, and its kinetic energy is 61% Se, 22% K and 15% Cu. Adding (2.5 meV)² to the square of each vibration's energy changes the coupling by more than our limit of 8%.", "ε∞ is 5.57 and ε₀ is 10.0, and 1/ε∞ − 1/ε₀, as a mean over directions, is 0.0775. The longitudinal polar modes that screen most lie between 6 and 36 meV. One mean stands for them only roughly. Of all this, only ε∞ counts as a value.", "Electrons, at a point near k = (0, 0, 0.44): the conductivity mass is 1.3, and α uses ⟨√m⟩² = 1.6. Summed over the polar modes, α is 3.35, and with a mean phonon of 11 meV the length √(ħ/2mω) is 14.5 Å. The polaron is bound by 40.1 meV, and its mass is 4.1. With the band's anisotropy, the coupling is taken to add to the polaron's mass as α = 4.55 would in a round band. By direction and band, the masses run from about 0.66 to 5.1 or more, so one mass stands for them only roughly. Another valley at the zone-boundary point k = (0, 1, 0), 0.06 eV further from the gap, is left out. None of these numbers for the electrons counts as a value, since they rest on that soft vibration.", "Holes, at the zone-boundary point k = (0, 1, 0): the conductivity mass is 0.99, and α uses ⟨√m⟩² = 1.1. Summed over the polar modes, α is 2.82, and with a mean phonon of 11 meV the length √(ħ/2mω) is 17.4 Å. The polaron is bound by 33.2 meV, and its mass is 2.2. With the band's anisotropy, the coupling is taken to add to the polaron's mass as α = 3.62 would in a round band. By direction and band, the masses run from about 0.52 to 1.8 or more, so one mass stands for them only roughly. None of these numbers for the holes counts as a value, since they rest on that soft vibration, and since in r²SCAN+rVV10 another valley at the zone-boundary point k = (0, 0.5, 0.5), or a flat stretch of the band, lies within 0.05 eV of their edge, and the model leaves that out."]}, "run_times": {"this_property": ["r²SCAN+rVV10 finite-difference Γ-point phonons with their ground state (16 atoms, 48 k-points): 13 s on one H100 GPU.", "r²SCAN DFPT permittivity and Born charges with their ground state (16 atoms, 48 k-points, further k-points of its own for the field's response): 5 s on one H100 GPU.", "r²SCAN+rVV10 single point with band energies, 2 runs (16 atoms, 24 k-points): 42 s (bands at 56 k-points) and 83 s (bands at 106 k-points) on 16 vCPUs (Intel Xeon).", "r²SCAN+rVV10 single point with band energies, 6 runs (16 atoms, 24 k-points): from 20 s (bands at 1 k-point) to 49 s (bands at 16 k-points) on 4 vCPUs (Intel Xeon), summing to 3.5 min.", "Together these used 47 vCPU-minutes and 18 s of an H100."]}}